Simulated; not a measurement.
{"formula": "Sr5(BO3)3Br", "space_group": "C222_1", "property": "effective masses", "method": {"name": "r²SCAN without spin–orbit coupling or phonons, as the bare bands' conductivity masses, averaged over each edge's carriers at 300 K", "program": "The DFT code and BoltzTraP2 26.3.1", "known_error": "We have no test on bands as narrow as its holes', whose masses depend strongly on the functional, and whose real carriers often hop as small polarons, while in our tests the electrons' masses of 12 semiconductors were 8% off HSE06's."}, "notes": ["A carrier's mass is the harmonic mean over directions.", "The distance to the next band is the least at one k-point, among the states within 0.1 eV of the edge.", "Values are capped at 50 mₑ. A heavier mass is only rough, and the interpolation's noise can make it far too light.", "Coordinates of k are in the reciprocal axes of the conventional cell.", "The remaining notes are on the crystal's structure and ground state.", "The gap in r²SCAN is typically 20 to 30% too narrow, by our tests."], "values": {"electron_mass_mₑ": 0.53, "electron_masses_by_direction_mₑ": {"along c": 0.48, "along b": 0.54, "along a": 0.57}, "electron_density_of_states_mass_mₑ": 0.51, "effective_density_of_conduction_states_at_300_K_per_cm3": 9.3e+18, "conduction_bottom_at": "Γ", "distance_to_the_next_conduction_band_eV": 0.92, "hole_mass_mₑ": 3.2, "hole_masses_by_direction_mₑ": {"along c": 1.8, "along a": 2.7, "along b": "over 50"}, "hole_density_of_states_mass_mₑ": 5.1, "effective_density_of_valence_states_at_300_K_per_cm3": 2.9e+20, "valence_top_at": "zone-boundary point k = (0.5, 0.5, 0)", "distance_to_the_next_valence_band_eV": 0.03}, "structure": {"cell": {"a": 10.052, "b": 14.142, "c": 7.584}, "sites": [["Sr", "4a", 0.2423, 0, 0], ["Sr", "4b", 0, 0.3631, 0.25], ["Sr", "4b", 0, 0.6355, 0.25], ["Sr", "8c", 0.1375, 0.1305, 0.4282], ["B", "4a", 0.627, 0, 0], ["B", "8c", 0.1947, 0.2113, 0.0278], ["O", "4a", 0.4887, 0, 0], ["O", "8c", 0.1174, 0.1469, 0.1166], ["O", "8c", 0.1429, 0.2988, 0.986], ["O", "8c", 0.1738, 0.3112, 0.4856], ["O", "8c", 0.1918, 0.498, 0.8399], ["Br", "4b", 0, 0.9378, 0.25]], "relaxed_in": "r²SCAN", "starting_structure": "a calculated one from the Materials Project"}, "ground_state": {"method": "r²SCAN", "program": "dft", "energy_above_hull_meV_per_atom": 10, "magnetic_order": "none"}, "notes_on_the_results": {"notes": ["Holes, whose edge lies at the zone-boundary point k = (0.5, 0.5, 0): 1.78 mₑ along c, 2.66 along a and 380 along b, with a harmonic mean of 3.19. Their density-of-states mass, with all bands and valleys, is 5.11 mₑ. At the edge's own wavevector, the next band lies 0.25 eV lower. Among the states within 0.1 eV of the edge, that vertical distance falls to about 0.03 eV."]}, "run_times": {"this_property": ["r²SCAN single point with band energies, 5 runs (36 atoms, 3×3×3 k-mesh): from 23 s (bands at 24 k-points) to 2.3 min (bands at 320 k-points) on 16 vCPUs (AMD EPYC), summing to 6.8 min.", "r²SCAN single point with band energies (36 atoms, 3×3×3 k-mesh, bands at 4 k-points): 32 s on 4 vCPUs (AMD EPYC).", "BoltzTraP2, band interpolation and Boltzmann transport (36 atoms, 7 bands, 305 irreducible k-points): 7 s on 4 vCPUs (AMD EPYC).", "Together these used 1.9 vCPU-hours."]}}